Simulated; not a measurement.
{"material": "amorphous Si₂₉Te₇₁ oxide", "family": "optical oxide films and glasses", "design": {"base": "Te", "second": "Si", "second_percent": 29, "third": null, "third_percent": 0, "fourth": null, "fourth_percent": 0}, "nominal_atomic_percent": {"O": 66.67, "Si": 9.67, "Te": 23.67}, "method": "One cell of this glass, which learned potentials quenched from the melt and DFT then relaxed. One cell's values scatter about the glass's. Springs kept the hot anions from pairing. So fast a quench leaves more disorder than a real glass has, and the composition may really crystallise or unmix. VASP then calculated the cells in r²SCAN+rVV10 at one k-point, without spin. A cell counts as relaxed if no force is over 0.15 eV/Å. A learned potential proposes how the ions follow a strain or a field, and directions in which it slides are pinned. That can leave one cell's modulus a fifth too high. The moduli are Voigt's averages, an upper bound. Neighbours are counted within 1.32 times the cation's usual distance to its three nearest anions, and their means are over the cations. The mean bond length averages each kind of bond's median. The formation energy is from the elements' crystals and molecules, whose runs had their own cutoff and k-meshes, with no correction. The electrons' responses are plain r²SCAN's. The spectrum is of independent electrons on a finer mesh, with the empty bands raised by HSE06's shift. Tauc's line is fitted where α is 30,000 to 200,000 per cm, and no gap is given where it ends well below the cells' lowest transitions. The index is at 633 nm, from ε∞ in a finite field, with that spectrum's dispersion.", "check_against_measurements": {"summary": "Against measurements on dense films and bulk glasses of oxides and oxynitrides, this method's mean error, and its root-mean-square error in a change, were: density 1% low and 5% (45 cases); Young's modulus 18% low and 21% (29 cases); index 1% high and 3% (34 cases); dielectric constant κ 3% low and 37% (76 cases); Tauc gap 13% low and 23% (31 cases, and 1 with no value). Over amorphous materials of all sorts, they were 1% high and 2% for 50 bond lengths, and 1% high and 13% for 53 coordination numbers. No formation energy or thermal conductivity was compared.", "properties": {"density": {"bar": "met", "least_change_taken_as_resolved": "12%"}, "Young's modulus": {"bar": "missed, with an error in a change of 21% (23% among films), against a bar of 11% and 64% for predicting no change", "least_change_taken_as_resolved": "26%"}, "refractive index": {"bar": "missed, with an error in a change of 4.1% among films, against a bar of 3.5% and 19% for predicting no change", "least_change_taken_as_resolved": "7%"}, "dielectric constant κ": {"bar": "missed, with an error in a change of 37% (45% among films), against a bar of 15% and 90% for predicting no change", "least_change_taken_as_resolved": "57%"}, "Tauc gap": {"bar": "missed, with an error in a change of 23%, against a bar of 9% and 39% for predicting no change", "least_change_taken_as_resolved": "26%"}, "mean bond length": {"bar": "missed, with an error in a change of 2.7% among films, against a bar of 2% and 22% for predicting no change", "least_change_taken_as_resolved": "4%"}, "mean coordination number": {"bar": "missed, with an error in a change of 13% (15% among films), against a bar of 10% and 69% for predicting no change", "least_change_taken_as_resolved": "17%"}}}, "atoms_in_the_cell": {"O": 66, "Si": 9, "Te": 24}, "density_g_per_cm3": 4.829, "youngs_modulus_gpa": 43.948, "mean_coordination": 3.939, "mean_bond_length_angstrom": 1.866, "formation_energy_ev_per_atom": -1.571, "static_dielectric_constant": 14.931, "refractive_index": 1.999, "tauc_gap_ev": 3.806, "bulk_modulus_gpa": 30.94, "shear_modulus_gpa": 17.395, "electronic_dielectric_constant": 3.799, "hse06_gap_between_levels_at_gamma_ev": 3.662, "failures": [], "structure_from_the_learned_potential": {"cubic_cell_side_angstrom": 11.304, "positions_angstrom": {"O": [[7.032, 0.494, 6.198], [9.464, 10.885, 5.739], [7.009, 9.959, 4.312], [1.06, 6.49, 7.637], [3.621, 4.797, 3.716], [6.438, 1.945, 1.182], [10.827, 4.757, 2.774], [5.622, 9.316, 7.207], [7.475, 0.087, 10.733], [5.725, 0.936, 3.565], [2.934, 5.359, 9.527], [1.217, 6.29, 0.927], [3.368, 10.697, 3.641], [8.319, 0.969, 3.603], [4.641, 3.728, 8.184], [9.449, 8.782, 3.96], [8.234, 10.787, 8.241], [1.693, 1.836, 0.287], [8.729, 6.286, 2.961], [9.862, 8.568, 8.096], [8.325, 8.793, 0.494], [1.801, 7.19, 5.24], [7.266, 10.693, 1.895], [1.751, 1.729, 3.075], [4.363, 2.889, 5.351], [4.358, 0.275, 1.246], [6.984, 8.641, 9.605], [11.298, 6.016, 9.853], [9.927, 10.281, 10.204], [2.113, 3.94, 1.756], [1.674, 0.498, 5.384], [5.17, 0.221, 8.959], [10.496, 1.651, 7.186], [5.807, 6.365, 3.001], [10.805, 1.553, 4.348], [9.821, 4.324, 7.671], [2.667, 9.488, 5.841], [7.983, 4.212, 0.444], [10.638, 6.494, 4.821], [1.374, 3.736, 7.971], [5.251, 4.172, 1.492], [5.874, 6.271, 0.339], [3.037, 5.048, 6.32], [3.547, 6.355, 1.624], [4.972, 8.966, 2.073], [0.734, 8.426, 2.992], [9.117, 4.393, 4.853], [10.909, 8.074, 0.087], [3.125, 1.735, 7.777], [7.367, 3.174, 6.831], [3.524, 7.619, 7.425], [2.896, 11.212, 10.346], [5.467, 5.336, 5.461], [9.34, 1.796, 0.99], [7.067, 7.371, 4.904], [4.265, 0.247, 5.961], [7.406, 5.54, 9.46], [1.167, 9.293, 8.944], [1.419, 3.191, 5.269], [4.364, 7.656, 4.886], [0.813, 10.671, 0.508], [0.513, 0.772, 9.47], [4.307, 8.965, 9.626], [11.253, 3.956, 0.129], [8.844, 2.056, 9.458], [7.656, 7.281, 7.584]], "Si": [[3.103, 7.923, 5.895], [7.052, 11.281, 3.372], [1.408, 0.45, 10.769], [3.005, 10.919, 5.199], [5.617, 6.695, 4.577], [5.051, 5.752, 1.704], [9.841, 5.463, 3.827], [4.079, 4.472, 5.208], [1.106, 1.78, 4.559]], "Te": [[10.903, 10.21, 8.508], [1.697, 6.861, 9.352], [7.685, 10.039, 6.353], [10.768, 5.822, 0.407], [3.003, 3.404, 9.056], [3.453, 9.937, 1.9], [4.793, 1.912, 2.203], [6.734, 9.788, 0.24], [2.06, 5.654, 2.622], [10.489, 2.691, 8.73], [1.135, 4.863, 6.393], [8.134, 2.807, 1.849], [8.225, 4.763, 6.645], [4.872, 1.856, 6.918], [0.596, 2.73, 1.617], [8.574, 7.533, 9.185], [3.589, 10.52, 8.699], [9.203, 1.436, 5.417], [7.29, 0.908, 9.02], [7.896, 8.049, 3.25], [6.409, 4.619, 10.727], [10.362, 9.719, 0.692], [0.088, 8.296, 4.691], [5.422, 7.852, 8.349]]}}, "structure_relaxed_by_dft": {"cubic_cell_side_angstrom": 11.455, "positions_angstrom": {"O": [[7.065, 0.511, 7.039], [9.375, 10.972, 6.053], [6.766, 10.517, 4.765], [0.941, 6.514, 7.59], [3.694, 4.772, 3.636], [6.563, 1.898, 0.96], [11.024, 4.986, 2.525], [5.522, 9.513, 7.622], [7.69, 11.272, 11.018], [5.99, 1.402, 3.545], [2.8, 5.536, 9.473], [1.358, 6.266, 0.72], [3.793, 11.11, 3.81], [8.478, 0.971, 3.903], [4.591, 4.012, 8.259], [9.528, 8.982, 3.999], [8.134, 10.47, 8.638], [1.504, 1.703, 0.282], [8.876, 6.461, 2.921], [9.692, 8.461, 7.999], [8.309, 8.875, 0.81], [1.932, 7.664, 5.202], [7.237, 10.827, 2.218], [1.63, 1.682, 2.992], [4.301, 3.057, 5.533], [4.556, 0.233, 1.347], [6.79, 8.556, 10.061], [11.404, 6.389, 9.942], [10.074, 9.591, 10.353], [2.148, 3.872, 1.708], [1.965, 0.739, 5.432], [5.302, 0.18, 9.462], [11.064, 1.402, 7.114], [5.758, 6.621, 3.072], [11.007, 1.255, 4.455], [10.15, 3.995, 7.442], [2.945, 9.878, 5.988], [8.231, 4.04, 0.243], [11.116, 6.796, 4.431], [1.473, 3.715, 7.867], [5.814, 4.104, 1.946], [6.249, 6.139, 0.514], [2.896, 5.235, 6.159], [3.818, 5.933, 1.335], [4.218, 8.975, 2.019], [0.901, 9.322, 3.24], [9.565, 4.667, 4.776], [10.939, 8.066, 1.018], [3.338, 1.849, 8.052], [7.531, 3.506, 6.449], [3.464, 7.79, 7.498], [2.809, 11.385, 10.429], [5.409, 5.504, 5.476], [9.475, 1.668, 0.901], [7.228, 7.434, 4.967], [4.516, 0.499, 6.192], [7.55, 5.544, 9.558], [0.893, 9.147, 8.636], [1.223, 3.301, 5.087], [4.565, 7.951, 5.076], [0.727, 10.558, 0.287], [0.33, 0.637, 9.59], [4.155, 9.124, 9.836], [0.074, 3.991, 11.42], [9.161, 1.601, 9.088], [7.3, 7.48, 7.835]], "Si": [[3.235, 8.28, 5.967], [7.1, 0.154, 3.629], [1.292, 0.333, 10.86], [3.305, 11.311, 5.344], [5.707, 6.888, 4.686], [5.345, 5.646, 1.854], [10.153, 5.728, 3.663], [4.053, 4.626, 5.19], [1.122, 1.784, 4.537]], "Te": [[10.701, 10.004, 8.555], [1.633, 7.108, 9.227], [7.55, 10.168, 6.603], [11.006, 5.842, 0.309], [2.97, 3.636, 9.145], [3.173, 10.428, 2.115], [4.963, 1.994, 2.066], [6.765, 9.934, 0.509], [2.264, 5.656, 2.384], [10.849, 2.319, 8.726], [1.039, 4.879, 6.38], [8.244, 2.704, 1.701], [8.696, 4.874, 6.569], [4.969, 2.182, 7.095], [0.568, 2.768, 1.562], [8.38, 7.636, 9.35], [3.761, 10.751, 8.874], [9.518, 1.365, 5.621], [7.358, 0.656, 9.202], [8.053, 8.156, 3.295], [6.625, 4.625, 10.848], [10.412, 9.789, 0.806], [0.235, 8.625, 4.78], [5.272, 7.949, 8.661]]}}, "run_times": ["melt and quench on the learned potential PET-MAD-S 1.6 (with VASP's single points, to correct its pressure), 6 runs (99 to 102 atoms): 5,722 to 9,809 s each on 4 vCPUs (AMD EPYC).", "r²SCAN+rVV10 relaxation in VASP, 6 runs (99 to 102 atoms): 476 to 3,036 s each on 16 vCPUs (AMD EPYC, Intel Xeon).", "r²SCAN response to a field in VASP, 4 runs (99 to 102 atoms): 1,320 to 1,912 s each on 16 vCPUs (AMD EPYC, Intel Xeon).", "r²SCAN+rVV10 force constants in VASP, 4 runs (99 to 102 atoms): 590 to 1,012 s each on 16 vCPUs (AMD EPYC).", "r²SCAN+rVV10 elastic constants in VASP, 6 runs (99 to 102 atoms): 828 to 1,438 s each on 16 vCPUs (AMD EPYC, Intel Xeon).", "HSE06 levels in VASP, 4 runs (99 to 102 atoms): 175 to 309 s each on 16 vCPUs (AMD EPYC).", "r²SCAN optical spectrum in VASP, 4 runs (99 to 102 atoms): 562 to 700 s each on 16 vCPUs (AMD EPYC, Intel Xeon)."]}